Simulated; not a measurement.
{"formula": "Ca2Pt6BP", "space_group": "Pmmn", "property": "optical response and colour of a metal", "method": {"name": "r²SCAN", "program": "dft", "known_error": "In our tests on 21 metals, its reflectance near 633 nm missed the measured one by 4 percentage points in the median, but by 19 to 28 in copper, TiN and AuAl₂, and in an earlier test by 38 in VN."}, "notes": ["The spectrum is that of independent particles, without local fields or spin–orbit coupling. The free electrons' damping isn't calculated, but taken as 0.1 eV. The transitions between bands are smeared by 0.1 eV, and their lifetimes, which would smooth peaks and dips, are left out.", "A reflectance is a flat surface's at normal incidence, and the colour is that of its mirror reflection in daylight. They and ε are means over polarisations. The film is free-standing and has that mean ε, and the sunlight is AM1.5G. The sphere is far smaller than the wavelength, and a value for a range is a mean over photon energy.", "The lowest plasmon is taken as the first energy at which ε₁ rises through zero with an ε₂ under 2, or under 5 if that zero is sharp. The strongest peak of energy loss can lie far higher. Over 8 eV ε₁ often grazes zero, so the plasmon can be many eV wide, and another zero could have counted. Its energy hasn't been tested against measurement."], "structure": {"origin_choice": 2, "cell": {"a": 5.701, "b": 8.425, "c": 7.117}, "sites": [["Ca", "4e", 0.25, 0.0348, 0.2206], ["Pt", "4e", 0.25, 0.5042, 0.6573], ["Pt", "4f", 0.5093, 0.25, 0.9334], ["Pt", "4f", 0.5114, 0.25, 0.5174], ["B", "2a", 0.25, 0.25, 0.7223], ["P", "2b", 0.25, 0.75, 0.8009]], "relaxed_in": "r²SCAN", "starting_structure": "a calculated one from the Alexandria database"}, "values": {"unscreened_plasma_energy_of_free_electrons_eV": 2.92, "least_unscreened_plasma_energy_over_polarisations_eV": 2.63, "polarisation_of_plasmon_and_onset": "along b", "lowest_plasmon_eV": 13.3, "interband_onset_eV": null, "reflectance_percent": {"450 nm": 45, "550 nm": 51, "633 nm": 53, "650 nm": 54}, "permittivity_at_633_nm": {"ε1": -2.1, "ε2": 16}, "interband_ε2": {"0.5 eV": 75, "0.75 eV": 51, "1 eV": 37, "1.25 eV": 29, "1.5 eV": 21, "2 eV": 15, "3 eV": 12, "5 eV": 6.5}, "plasmonic_quality_−ε1/ε2_at_633_nm": 0.13, "colour_CIELAB": {"L*": 77, "a*": -1, "b*": 6, "C*": 6}, "sunlight_absorbed_by_an_opaque_piece_percent": 43, "daylight_through_a_10_nm_film_percent": 30, "width_of_hyperbolic_range_eV": 0.0, "absorption_of_a_small_sphere_in_water_um2_per_um3": {"400 to 700 nm": 19, "700 to 1350 nm": 5.7}, "mean_interband_ε2_from_800_to_2500_nm": 40}, "ground_state": {"method": "r²SCAN", "program": "dft", "energy_above_hull_meV_per_atom": 52, "magnetic_order": "none"}, "notes_on_the_results": {"notes": ["The free electrons' plasma energy is 2.92 eV (3.0 along a, 3.2 along b and 2.6 along c). The plasmon is given for light polarised along b, where the crystal conducts best. That polarisation's ε₁ first rises through zero at 3.51 eV, but with an ε₂ of 6.6 that is too damped to count as a plasmon. The lowest zero that is sharp, or has little loss, is the plasmon at 13.30 eV.", "For light polarised along b, the ε₂ of the transitions between bands is already over 1 at 0.3 eV, the lowest energy that is looked at, so no onset is given. A clear window, in which it stays under 1 just above the plasmon, is looked for only where the plasmon lies under 5 eV.", "At 633 nm, depending on the polarisation, it reflects 53% along a, 57% along b and 49% along c, a contrast of 8 points.", "The absorption of a small sphere of it in water has no strong, clear peak between 0.5 and 5 eV, but rises to 61 μm² per μm³ by 5 eV. The sphere's plasmon needs ε₁ near −3.5 and a small ε₂.", "From 3.51 eV to 4.41 eV, ε₁ is negative for one polarisation and positive for another, and that is the widest of several such stretches. But to count as hyperbolic it has to be larger in size than ε₂ in both, and no such range is 0.05 eV wide. Within that stretch it comes nearest at 3.76 eV, where ε is −1.2 + 8.7i along a, 1.0 + 6.4i along b and −0.69 + 9.3i along c."]}, "run_times": {"this_property": ["r²SCAN single point with independent-particle optics (20 atoms, 180 k-points, 90-point k-mesh for the optics, 319 bands, k·p interpolation between the k-points): 1.8 min on 16 vCPUs (Intel Xeon)."]}}